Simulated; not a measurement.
{"formula": "YSc2Fe", "space_group": "P4/mmm", "property": "magnetic ground state among collinear orders", "method": {"name": "r²SCAN", "program": "dft", "known_error": "On metals of V to Ni other than oxides and halides in our tests, it told rightly whether a magnet has a net moment or is an antiferromagnet in 82 of 96, made strong magnets' net moments 14% too large on average, and gave moments to 13 of 22 that have no magnetic order. Its competing phases and elements may have used any of our builds. Put on one zero, their energies agreed within 0.13 meV per atom in nine of ten, but about one magnetic run in fifty ended in another state."}, "notes": ["The moments are spins alone, and a site's is that within a sphere whose radius is about 0.4 of its atom's shortest bond.", "Moments that are too large can reverse the polarisation's sign, as they do in iron.", "r²SCAN puts the magnetic metals Cr, Fe and Co too low in energy beside many of their compounds, so one that has been made can seem unstable, most of all where that element is among its competing phases.", "In our tests r²SCAN made most magnetic metals' net moments too large, a few by over half. A weak moment can be several times too large, and even a large one may not be real."], "caution": "Some of these results are doubtful; see the notes after them.", "values": {"magnetic_order": "ferromagnetic", "kind_of_order_is_decided_in_this_method": true, "net_moment_μB_per_formula_unit": 0.62, "magnetisation_T": 0.08, "site_moments_μB": {"Y": -0.1, "Sc": -0.36, "Fe": 2.26}, "spin_polarisation_at_fermi_level_percent": -19, "list_of_orders": [{"order": "parallel spins", "energy_meV_per_magnetic_atom": 0}, {"order": "spins opposed in none of the Fe–Fe pairs at 3.28 Å and all at 8.44 Å", "energy_meV_per_magnetic_atom": 17.1}, {"order": "spins opposed in half of the Fe–Fe pairs at 3.28 Å and all at 8.44 Å", "energy_meV_per_magnetic_atom": 100}, {"order": "spins opposed in all of the Fe–Fe pairs at 3.28 Å and none at 8.44 Å (1.2 μB on Fe)", "energy_meV_per_magnetic_atom": 121}]}, "structure": {"cell": {"a": 3.281, "c": 8.442}, "sites": [["Y", "1a", 0, 0, 0], ["Sc", "2h", 0.5, 0.5, 0.3205], ["Fe", "1b", 0, 0, 0.5]], "relaxed_in": "r²SCAN", "starting_structure": "a calculated one from the Alexandria database"}, "ground_state": {"method": "r²SCAN", "program": "dft", "energy_above_hull_meV_per_atom": 152}, "notes_on_the_results": {"notes": ["By their coarse meshes of k-points, the list's energies can be several meV off.", "The polarisation is averaged over about 0.1 eV, and is negative since it favours the minority spin.", "The opposed moments on Sc are too small to count in the order's name, and over 0.5 μB they would make it ferrimagnetic.", "This is the lowest state found from 20 collinear starts. The list's distances and energies, per Fe, are from rougher runs with fewer k-points, on one structure close to the final one. With the two compared states relaxed and with the full k-points, the best other state lies 13.1 meV per Fe higher. The list leaves out further states, from +121 up."]}}